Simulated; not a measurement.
{"formula": "NaLaSiO4", "space_group": "Pnma", "property": "relaxed structure and formation energy", "method": {"name": "r²SCAN", "program": "dft", "known_error": "On oxides and halides in our tests, it missed measured formation enthalpies by 0.07 eV per atom and volumes by 1% on average. Its competing phases and elements may have used any of our builds. Put on one zero, their energies agreed within 0.13 meV per atom in nine of ten, but about one magnetic run in fifty ended in another state."}, "notes": ["The hull is built from a list of measured and predicted phases of these elements, in the same method. Most of those were relaxed by a learned potential and then loosely by DFT, which in a few left the potential's cell as it was.", "A label such as O1 counts that element's sites, in the structure's order.", "The formation energy is relative to bcc Na, double hcp La, diamond Si and O₂ molecules.", "The relaxed crystal is itself among the listed phases, one from the Materials Project.", "The gap in r²SCAN is typically 20 to 30% too narrow, by our tests."], "values": {"formation_energy_eV_per_atom": -3.162, "energy_above_hull_meV_per_atom": 7, "cohesive_energy_eV_per_atom": 6.17, "band_gap_eV": 5.05, "gap_is_direct": true, "least_direct_gap_eV": 5.05, "density_g_per_cm3": 4.52, "volume_Å3_per_atom": 13.32, "magnetic_order": "none", "dimensions_of_bonding": 3, "is_polar": false, "nearest_neighbours_Å": {"Si–O": 1.62, "Na–O": 2.37, "La–O": 2.43}, "neighbours": {"Na": "10 O (6 at 2.37 to 2.74 and 4 at 3.13 to 3.14 Å) and 3 Si (1 at 3.10 and 2 at 3.15 Å)", "La": "9 O (7 at 2.43 to 2.60 and 2 at 2.99 Å)", "Si": "4 O (2 at 1.62, 1 at 1.63 and 1 at 1.64 Å) [SiO₄ tetrahedron]", "O1": "1 Si at 1.63 Å, 1 Na at 2.37 Å and 3 La (1 at 2.54 and 2 at 2.99 Å)", "O2": "1 Si at 1.64 Å, 2 La at 2.54 and 2.60 Å and 3 Na (1 at 2.73 and 2 at 2.74 Å)", "O3": "1 Si at 1.62 Å, 2 La at 2.43 and 2.52 Å and 3 Na (1 at 2.56, 1 at 3.13 and 1 at 3.14 Å)"}, "shortest_distances_of_other_pairs_Å": {"La–Si": 3.12, "Na–La": 3.4, "La–La": 3.7, "Na–Na": 3.74}, "lowest_mixture_of_other_formulas": [{"formula": "NaLa9Si6O26", "space_group": "P3", "share_of_atoms": 0.667, "formation_energy_eV_per_atom": -3.527, "structure_is_by_analogy": true}, {"formula": "Na2SiO3", "space_group": "Cmc2_1", "share_of_atoms": 0.191, "formation_energy_eV_per_atom": -2.555, "structure_is_from": "the Materials Project"}, {"formula": "Na4SiO4", "space_group": "P-1", "share_of_atoms": 0.143, "formation_energy_eV_per_atom": -2.278, "structure_is_from": "the Materials Project"}], "energy_above_that_mixture_meV_per_atom": 1}, "structure": {"cell": {"a": 7.084, "b": 5.466, "c": 9.631}, "sites": [["Na", "4c", 0.1631, 0.25, 0.0559], ["La", "4c", 0.5015, 0.25, 0.8061], ["Si", "4c", 0.227, 0.25, 0.4161], ["O", "4c", -0.0029, 0.25, 0.4307], ["O", "4c", 0.3191, 0.25, 0.5723], ["O", "8d", 0.2081, 0.5043, 0.8347]], "relaxed_in": "r²SCAN", "before_relaxation": {"source": "a calculated one from the Materials Project", "space_group": "Pnma", "cell": {"a": 7.146, "b": 5.504, "c": 9.611}, "sites": [["Na", "4c", 0.1687, 0.25, 0.0799], ["La", "4c", 0.4911, 0.25, 0.8066], ["Si", "4c", 0.2342, 0.25, 0.419], ["O", "4c", 0.0028, 0.25, 0.4237], ["O", "4c", 0.3106, 0.25, 0.5815], ["O", "8d", 0.195, 0.5037, 0.8391]]}}, "notes_on_the_results": {"notes": ["DFT reaches this structure both by itself and after a learned potential has taken the relaxation's first steps. No distortion of lower symmetry was looked for, except any that an order of spins or orbitals brings, so the crystal may be unstable against one.", "Through its 10 O, Na shares faces with 2 Na, 6 La and 1 Si, edges with 2 Na and 3 Si, and corners with 6 Na, 3 La and 1 Si. Through its 9 O, La shares faces with 6 Na and 2 La, edges with 2 La and 3 Si, and corners with 3 Na, 2 La and 3 Si. Through its 4 O, Si shares a face with 1 Na, edges with 3 Na and 3 La, and corners with 1 Na and 3 La.", "The crystal lies 7 meV per atom above another structure of this formula, one from the Materials Project in space group Pna2_1. That structure has a formation energy of −3.169 eV per atom and 13.2 Å³ per atom, and is listed with 84 atoms in its primitive cell. On its own mesh of k-points, that structure's gap is 5.2 eV in r²SCAN.", "No moments survive from a start with parallel spins.", "The band gap is direct, at Γ. The valence bands are as high at a point near k = (0.17, 0, 0), to within 0.01 eV. Here k is in the reciprocal axes of the conventional cell."]}, "run_times": {"relaxation_and_ground_state": ["The learned potential PET-MAD, first guess at the structure, which DFT may not use (28 atoms): 18 s on 4 vCPUs (AMD EPYC).", "r²SCAN single point, 3 runs (28 atoms): from 40 s (96 k-points) to 52 s (36 k-points, spin-polarised) on 4 vCPUs (Intel Xeon), summing to 2.3 min.", "r²SCAN relaxation, 2 runs (28 atoms, 6 steps): 58 s (18 k-points) and 72 s (36 k-points) on 4 vCPUs (Intel Xeon).", "r²SCAN single point with band energies, 2 runs (28 atoms, 36 k-points): 16 s (bands at 21 k-points) and 23 s (bands at 54 k-points) on 4 vCPUs.", "Together these used 22 vCPU-minutes."]}}